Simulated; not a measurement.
{"material": "amorphous Si₉₃H₇ at 2.280 g/cm³", "family": "covalent amorphous films", "design": {"base": "Si", "second": "H", "second_percent": 7, "third": null, "third_percent": 0, "fourth": null, "fourth_percent": 0, "packing": 99}, "nominal_atomic_percent": {"H": 7.0, "Si": 93.0}, "method": "One cell of this glass, which learned potentials quenched from the melt and DFT then relaxed. One cell's values scatter about the glass's. Springs hindered gas molecules from forming while it was hot, and where there is Si they also hinder any O from bonding to C or H. The density is an input. So fast a quench leaves far more dangling bonds than a real film has, and the composition may really crystallise or unmix. VASP then calculated the cells in r²SCAN+rVV10 at one k-point, without spin. A cell counts as relaxed if no force is over 0.15 eV/Å. A learned potential proposes how the ions follow a strain or a field, and directions in which it slides are pinned. That can leave one cell's modulus a fifth too high. The moduli are Voigt's averages, an upper bound. Neighbours are counted within 0.4 Å of the sum of their covalent radii but not across four-membered rings, and their means are over the atoms other than hydrogen. The mean bond length averages each kind of bond's median, and leaves out bonds to hydrogen. The formation energy is from the elements' crystals and molecules, whose runs had their own cutoff and k-meshes, with no correction. The electrons' responses are plain r²SCAN's. The spectrum is of independent electrons on a finer mesh, with the empty bands raised by HSE06's shift. The index is at 633 nm, from ε∞ in a finite field, with that spectrum's dispersion. A defect's absorption can pull a cell's index below √ε∞.", "check_against_measurements": {"summary": "Against measurements on deposited films, at their measured densities, this method's mean error, and its root-mean-square error in a change, were: Young's modulus 15% high and 31% (9 cases, and 4 with no value); index 31% high and 76% (10 cases, and 7 with no value); dielectric constant κ 4% low and 23% (13 cases, and 1 with no value). Over amorphous materials of all sorts, they were 1% high and 2% for 50 bond lengths, and 1% high and 13% for 53 coordination numbers. The index did no better than predicting no change. No formation energy or thermal conductivity was compared.", "properties": {"Young's modulus": {"bar": "missed, with an error in a change of 31%, against a bar of 22% and 143% for predicting no change", "least_change_taken_as_resolved": "37%"}, "dielectric constant κ": {"bar": "missed, with an error in a change of 23%, against a bar of 15% and 40% for predicting no change", "least_change_taken_as_resolved": "27%"}, "mean bond length": {"bar": "missed, with an error in a change of 2.7% among films, against a bar of 2% and 22% for predicting no change", "least_change_taken_as_resolved": "4%"}, "mean coordination number": {"bar": "missed, with an error in a change of 13% (15% among films), against a bar of 10% and 69% for predicting no change", "least_change_taken_as_resolved": "17%"}}, "failed": {"refractive index": "an error in a change of 76%, against a bar of 3.5% and 18% for predicting no change"}}, "atoms_in_the_cell": {"H": 6, "Si": 96}, "density_g_per_cm3": 2.28, "youngs_modulus_gpa": 116.495, "mean_coordination": 4.0, "mean_bond_length_angstrom": 2.345, "formation_energy_ev_per_atom": 0.228, "pressure_gpa": 1.437, "bulk_modulus_gpa": 79.523, "shear_modulus_gpa": 46.381, "electronic_dielectric_constant": 13.44, "hse06_gap_between_levels_at_gamma_ev": 0.851, "failures": [], "structure_from_the_learned_potential": {"cubic_cell_side_angstrom": 12.532, "positions_angstrom": {"H": [[8.971, 9.96, 2.811], [9.277, 9.425, 8.131], [8.064, 10.263, 4.663], [1.954, 10.348, 4.692], [10.115, 11.631, 5.488], [8.382, 11.6, 8.326]], "Si": [[9.756, 4.643, 4.293], [4.383, 9.674, 6.184], [1.237, 7.608, 8.729], [9.257, 9.948, 11.014], [10.837, 2.339, 8.465], [8.027, 4.133, 2.872], [2.102, 3.488, 9.654], [6.505, 10.18, 7.214], [8.62, 2.854, 7.749], [10.88, 7.424, 1.729], [3.389, 8.286, 7.834], [4.015, 5.045, 3.626], [1.679, 6.208, 12.442], [11.451, 3.263, 3.49], [11.721, 1.655, 6.452], [5.298, 1.569, 8.365], [0.771, 12.525, 6.597], [5.082, 4.334, 12.379], [6.778, 6.377, 9.409], [7.782, 1.466, 0.494], [7.651, 0.74, 10.854], [4.326, 11.946, 5.594], [10.011, 0.578, 5.278], [1.986, 2.986, 0.85], [7.062, 2.593, 9.52], [1.887, 1.812, 4.198], [1.102, 9.691, 12.529], [11.8, 9.644, 1.427], [4.903, 6.347, 7.86], [6.807, 4.555, 10.812], [0.369, 3.205, 5.221], [5.995, 11.695, 11.376], [0.714, 6.988, 4.95], [7.974, 9.105, 5.59], [4.856, 10.102, 2.322], [3.881, 8.691, 11.27], [4.144, 12.076, 3.288], [12.38, 3.764, 1.374], [11.419, 0.265, 11.882], [3.12, 4.656, 7.779], [6.505, 5.749, 6.13], [3.068, 7.163, 1.508], [10.114, 8.081, 5.65], [6.252, 12.505, 6.793], [3.179, 3.088, 2.837], [8.743, 4.826, 6.462], [4.644, 8.547, 4.158], [4.174, 2.852, 6.804], [2.826, 4.339, 11.695], [1.054, 11.9, 11.796], [10.999, 2.017, 0.859], [6.888, 2.41, 4.035], [12.401, 5.75, 7.991], [1.71, 7.941, 10.989], [3.632, 10.042, 9.409], [10.744, 5.386, 10.857], [6.052, 8.107, 10.695], [5.59, 2.157, 0.57], [3.255, 9.357, 0.84], [12.318, 11.461, 2.931], [8.592, 11.079, 1.892], [5.931, 10.142, 9.538], [2.803, 7.064, 3.795], [11.024, 0.303, 9.589], [5.411, 3.956, 5.149], [9.036, 3.281, 0.946], [10.131, 8.834, 9.206], [3.363, 1.353, 9.747], [7.16, 6.305, 2.487], [8.782, 5.011, 12.031], [10.293, 10.954, 0.255], [2.812, 1.048, 6.156], [7.927, 1.412, 5.958], [11.968, 5.843, 0.338], [12.176, 3.989, 9.5], [8.377, 0.697, 2.647], [12.266, 9.294, 8.311], [1.259, 5.111, 6.293], [8.687, 6.996, 0.861], [5.029, 1.658, 2.756], [10.784, 0.924, 3.017], [6.677, 7.44, 4.512], [10.975, 6.672, 3.956], [2.326, 0.702, 0.582], [0.564, 10.806, 5.014], [12.229, 8.92, 6.01], [7.655, 8.714, 12.203], [9.328, 6.688, 9.356], [0.203, 11.559, 8.592], [1.881, 12.511, 2.723], [5.04, 5.861, 1.636], [8.969, 11.823, 9.679], [4.278, 0.724, 11.844], [6.642, 10.453, 0.817], [2.16, 11.873, 9.739], [10.235, 6.373, 7.277]]}}, "structure_relaxed_by_dft": {"cubic_cell_side_angstrom": 12.532, "positions_angstrom": {"H": [[8.902, 9.932, 2.766], [9.28, 9.432, 8.102], [8.054, 10.307, 4.632], [1.995, 10.326, 4.768], [10.165, 11.602, 5.609], [8.401, 11.606, 8.3]], "Si": [[9.745, 4.595, 4.269], [4.402, 9.671, 6.183], [1.233, 7.599, 8.728], [9.259, 9.952, 11.005], [10.848, 2.354, 8.498], [8.007, 4.149, 2.849], [2.111, 3.516, 9.645], [6.544, 10.168, 7.208], [8.632, 2.862, 7.764], [10.875, 7.419, 1.737], [3.384, 8.328, 7.846], [4.043, 5.048, 3.672], [1.679, 6.185, 12.456], [11.449, 3.211, 3.475], [11.742, 1.677, 6.483], [5.293, 1.58, 8.364], [0.778, 12.528, 6.629], [5.09, 4.311, 12.409], [6.759, 6.361, 9.414], [7.811, 1.456, 0.441], [7.624, 0.749, 10.813], [4.344, 11.944, 5.606], [10.046, 0.547, 5.355], [1.993, 3.007, 0.873], [7.048, 2.615, 9.516], [1.914, 1.814, 4.219], [1.102, 9.678, 12.513], [11.816, 9.621, 1.431], [4.9, 6.373, 7.862], [6.796, 4.559, 10.832], [0.388, 3.201, 5.209], [5.956, 11.701, 11.323], [0.686, 7.002, 4.951], [7.972, 9.131, 5.55], [4.844, 10.104, 2.315], [3.865, 8.697, 11.251], [4.156, 12.086, 3.294], [12.366, 3.765, 1.362], [11.411, 0.244, 11.927], [3.126, 4.667, 7.755], [6.505, 5.784, 6.133], [3.055, 7.156, 1.521], [10.093, 8.073, 5.625], [6.267, 12.505, 6.809], [3.206, 3.101, 2.861], [8.745, 4.814, 6.451], [4.625, 8.543, 4.145], [4.182, 2.857, 6.791], [2.839, 4.336, 11.702], [1.05, 11.892, 11.803], [10.944, 2.034, 0.905], [6.913, 2.429, 4.034], [12.389, 5.743, 7.975], [1.709, 7.915, 10.989], [3.644, 10.08, 9.421], [10.741, 5.405, 10.847], [6.039, 8.106, 10.68], [5.605, 2.12, 0.561], [3.251, 9.342, 0.83], [12.362, 11.446, 2.936], [8.554, 11.066, 1.844], [5.959, 10.127, 9.5], [2.783, 7.048, 3.812], [11.012, 0.309, 9.619], [5.463, 3.945, 5.166], [8.995, 3.307, 0.929], [10.115, 8.83, 9.195], [3.337, 1.379, 9.721], [7.158, 6.318, 2.471], [8.781, 5.032, 12.016], [10.29, 10.932, 0.264], [2.822, 1.032, 6.176], [7.945, 1.403, 5.959], [11.96, 5.848, 0.332], [12.183, 4.004, 9.523], [8.428, 0.693, 2.574], [12.253, 9.287, 8.324], [1.257, 5.118, 6.275], [8.686, 7.018, 0.845], [5.057, 1.663, 2.755], [10.81, 0.862, 3.109], [6.67, 7.455, 4.493], [10.967, 6.632, 3.953], [2.316, 0.718, 0.577], [0.595, 10.805, 5.033], [12.203, 8.931, 6.014], [7.642, 8.718, 12.182], [9.305, 6.68, 9.352], [0.182, 11.554, 8.617], [1.902, 0.008, 2.724], [5.026, 5.856, 1.658], [8.949, 11.829, 9.672], [4.255, 0.736, 11.822], [6.601, 10.458, 0.772], [2.158, 11.884, 9.74], [10.229, 6.37, 7.268]]}}, "run_times": ["melt and quenches on learned NEPs in LAMMPS, and an anneal on PET-MAD-S 1.6, 6 runs (102 to 108 atoms): 4,293 to 7,049 s each on 4 vCPUs (AMD EPYC).", "r²SCAN+rVV10 relaxation in VASP, 6 runs (102 to 108 atoms): 236 to 539 s each on 16 vCPUs (AMD EPYC, Intel Xeon).", "r²SCAN response to a field in VASP, 2 runs (102 to 107 atoms): 678 to 1,486 s each on 16 vCPUs (AMD EPYC, Intel Xeon).", "r²SCAN+rVV10 force constants in VASP, 2 runs (102 to 107 atoms): 411 to 452 s each on 16 vCPUs (AMD EPYC).", "r²SCAN+rVV10 elastic constants in VASP, 6 runs (102 to 108 atoms): 392 to 953 s each on 16 vCPUs (AMD EPYC, Intel Xeon).", "HSE06 levels in VASP, 4 runs (102 to 107 atoms): 60 to 134 s each on 16 vCPUs (AMD EPYC, Intel Xeon).", "r²SCAN optical spectrum in VASP, 4 runs (102 to 107 atoms): 237 to 341 s each on 16 vCPUs (AMD EPYC, Intel Xeon).", "r²SCAN response to a field in VASP, with no result, 2 runs: 27 to 77 s each on 16 vCPUs (AMD EPYC, Intel Xeon)."]}